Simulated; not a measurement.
{"formula": "NbFeSi2", "space_group": "Pbam", "property": "a calculation that gave no result", "of": {"calculation": "relaxation and ground state"}, "method": {"name": "r²SCAN", "program": "dft"}, "structure": {"cell": {"a": 8.696, "b": 9.684, "c": 7.568}, "sites": [["Nb", "4g", 0.1687, 0.1821, 0], ["Nb", "8i", 0.1717, 0.4515, 0.2436], ["Fe", "4e", 0, 0, 0.2449], ["Fe", "8i", 0.0902, 0.7458, 0.2495], ["Si", "4g", 0.0394, 0.6183, 0], ["Si", "4g", 0.1212, 0.8959, 0], ["Si", "4h", 0.0406, 0.6217, 0.5], ["Si", "4h", 0.1142, 0.8979, 0.5], ["Si", "8i", 0.1615, 0.1803, 0.3451]], "relaxed_in": null, "starting_structure": "a calculated one from the Materials Project"}, "notes_on_the_results": {"notes": ["It was stopped before it finished."]}, "run_times": {"relaxation_and_ground_state": ["The learned potential PET-OMat, first guess at the structure, which DFT may not use (48 atoms): 15 s on 4 vCPUs (AMD EPYC).", "r²SCAN single point, 21 runs: from 21 s (48 atoms, 72 k-points, light settings) to 3.1 min (96 atoms, 36 k-points, spin-polarised, light settings) on 16 vCPUs (AMD EPYC), summing to 31 min.", "r²SCAN relaxation (48 atoms, 72 k-points, spin-polarised, 6 steps): 2.2 min on 16 vCPUs (AMD EPYC).", "r²SCAN single point, with its SCF unconverged, 38 runs (48 atoms, 72 k-points, spin-polarised, light settings): 12 to 33 min each on 16 vCPUs, summing to 11 h.", "r²SCAN single point, 49 runs (spin-polarised, light settings): from 4.4 min to 40 min (both of those: 48 atoms, 72 k-points) on 32 vCPUs, summing to 10 h.", "r²SCAN single point, 7 runs (spin-polarised, light settings): from 2.6 min to 16 min (both of those: 48 atoms, 72 k-points) on 16 vCPUs, summing to 63 min.", "Together these used 521 vCPU-hours."]}}